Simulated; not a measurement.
{"formula": "Zr0.75Sc0.25Ge2", "space_group": "Cmcm", "property": "random alloy", "of": {"alloy": "Zr1-xScxGe2", "x": 0.25}, "method": {"name": "r²SCAN on a special quasirandom cell of 60 atoms, at 0 K and without the entropy of mixing", "program": "The DFT code, and icet 4.0 for the arrangement", "known_error": "We have no test on such alloys, and in our tests on six alloys of two metals, the mixing energy missed the measured or fitted one by 17 meV per atom on average, and by 48 in Cu–Au."}, "notes": ["Neither end member was found to have moments, and the cell was calculated without spin.", "The distances are means over each shared site's 10 nearest atoms.", "Our list of phases has no other structure of this formula, so none was compared."], "structure": {"cell": {"a": 3.818, "b": 15.231, "c": 3.765}, "sites": [[{"Zr": 0.75, "Sc": 0.25}, "4c", 0, 0.1063, 0.25], ["Ge", "4c", 0, 0.4433, 0.25], ["Ge", "4c", 0, 0.7493, 0.25]], "relaxed_in": "r²SCAN", "starting_structure": "one between the relaxed ZrGe2 and ScGe2, both begun in the structure of ZrGe2, which is a measured one from the Crystallography Open Database"}, "values": {"mixing_energy_meV_per_atom": -11.9, "interaction_parameter_eV_per_shared_site": -0.191, "formation_energy_eV_per_atom": -0.625, "density_g_per_cm3": 6.82, "volume_Å3_per_atom": 18.24, "volume_above_vegards_law_percent": -0.3, "mean_nearest_neighbour_distances_Å": {"Zr–Ge": 2.9, "Sc–Ge": 2.89}}, "ground_state": {"method": "r²SCAN", "program": "dft", "energy_above_hull_meV_per_atom": 0}, "notes_on_the_results": {"notes": ["Among measured and predicted phases the hull is of ZrGe2 (Cmcm) and ScZrGe4 (Amm2), and lies 6 meV per atom below the end members in this structure, from which the mixing energy is taken. The alloy lies below that hull.", "The mixing energy takes the end members on the cell's own k-points, and would be −11.9 meV per atom with them on their usual meshes. In our tests on small cells of metals, the k-points left errors of up to 4 meV per atom in the mixing energy.", "The structure is the supercell's average, in ZrGe2's symmetry, and the atoms lie up to 0.04 Å from its sites. A learned potential took the relaxation's first steps, and DFT finished it.", "The formation energy is relative to hcp Sc (ferromagnetic in r²SCAN, unlike the real metal; the moments lower it by about 40 meV per atom), ω-Zr (lower in r²SCAN than its usual form) and diamond Ge."]}, "run_times": {"this_property": ["r²SCAN single point, 11 runs (6 atoms): from 4 s (270 k-points, light settings) to 21 s (270 k-points, spin-polarised, light settings) on 4 vCPUs, summing to 2.1 min.", "r²SCAN single point (60 atoms, 80 k-points): 11 min on 16 vCPUs (Intel Xeon).", "r²SCAN relaxation, 2 runs (6 atoms, 6 steps): 30 s (360 k-points) and 55 s (384 k-points) on 4 vCPUs (AMD EPYC).", "r²SCAN relaxation, 2 runs: 44 s (6 atoms, 800 k-points, 6 steps) and 19 min (60 atoms, 36 k-points, 5 steps) on 16 vCPUs (Intel Xeon).", "r²SCAN single point with band energies, 3 runs (6 atoms): from 5 s (384 k-points, bands at 302 k-points) to 11 s (432 k-points, bands at 1,074 k-points) on 16 vCPUs, summing to 26 s.", "r²SCAN single point with band energies, 2 runs (6 atoms, 432 k-points): 8 s (bands at 18 k-points) and 10 s (bands at 24 k-points) on 4 vCPUs (AMD EPYC).", "The learned potential PET-MAD, first guess at the structure, which DFT may not use (6 atoms): 17 s on 4 vCPUs (Intel Xeon).", "The learned potential PET-MAD, relaxations of the shaken end members, with the choice of their supercell (60 atoms): 25 s on 4 vCPUs (Intel Xeon).", "icet and the learned potential PET-MAD, search for a special quasirandom structure, and its relaxation to start DFT from (60 atoms): 20 s on 4 vCPUs (Intel Xeon).", "Together these used 8.6 vCPU-hours.", "Its runs, timed or not, include those on its pure end members."]}}